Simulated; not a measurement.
{"property": "hyperfine couplings of a paramagnetic defect, as ESR and ENDOR would see them", "host": "silicon", "formula": "Si", "defect": "Sb on a site of Si next to an interstitial C", "symbol": "Sb_Si–C_i", "charge": 0, "spin_S": "1/2", "method": "Every coupling is calculated by DFT, and not measured, in the plane-wave PAW program VASP 6.6.1 (a patched build), with the tensors as in Szász, Hornos, Marsman and Gali (Phys. Rev. B 88, 075202). Each is under its method's name: the screened hybrid HSE06; DD-PBE0, an unscreened hybrid with a share of 1/ε∞ = 0.089 of exact exchange (with ε∞ from HSE06 in our DFT code); the meta-GGA r²SCAN; or the GGA PBEsol. With less exact exchange a trapped carrier tends to spread further. The cell has 216 sites, on r²SCAN's lattice from our DFT code, with the Γ point alone, a cutoff of 400 eV and the PAW files C, Sb_d_GW and Si_GW. The starting structure and the spin came from an earlier search over sites, shapes and spins, in r²SCAN and HSE06 in our DFT code. HSE06 relaxed it at that spin, aiming at forces under 0.05 eV/Å. Each method was then made self-consistent at that one structure and spin, from HSE06's orbitals. To show the one k-point's error, which is probably smaller in the hybrids, PBEsol was also run on a 2×2×2 Monkhorst–Pack mesh. The contact term includes VASP's perturbative term for the core's polarisation at C, which VASP finds with a GGA's potential in every method. It leaves out the frozen core's polarisation at Sb and Si. The calculation is scalar-relativistic, with no spin–orbit coupling, and so has no g shift and no orbital term. It has no vibrations either. Nuclear spins, moments and abundances are from EasySpin's table, after Stone (IAEA INDC(NDS)-0658 and 0650).", "lab_check": "For nuclei other than transition-metal guests' own, the method passed its check against 73 measured couplings of 45 centres: HSE06's median error in a coupling's size was 7%, with 65 within 30%. DD-PBE0's was 7%, r²SCAN's 10% and PBEsol's 19%. HSE06's median error in 16 measured quadrupole couplings' sizes was 8%, and 58 of 71 centres had the point group of their source's model. Signs weren't checked, and many of the measured values were read from abstracts or from others' tables. Another 8 measured centres have no finished calculation.", "known_error": "In tests in HSE06 on a few centres, the largest coupling of the atom with the most spin changed by up to 7% in a cell twice as large (5 centres, in SiC, AlN, Si₃N₄ and HfO₂), by up to 3% with a higher cutoff and finer grids (9 centres), and by under 1% when relaxed further (10). In the first two of those tests, weaker couplings changed by up to 11% and 6%. All of those were at the Γ point. For five more centres in smaller cells of InGaZnO₄, In₂O₃ and ZnO, three of them at a mean-value point, the higher cutoff and finer grids changed none by over 4%. In narrower gaps the spin reaches further, and the errors are larger: for Se⁺ in Si, in PBEsol, 512 sites on a mesh changed the nearest Si's coupling by about 20%, and a weaker one by over a factor of two. Each PAW file was tested on a few small radicals or free ions, against all-electron X2C in PySCF in the same functional, with the coupling's operator by our own code. Each isotope below has VASP's error in a for the worst test with s-like spin, and for the worst with pure p or d spin, whose a comes from polarisation alone, where there was such a test. Those errors are percentages of the all-electron HSE06 value, and a positive one lies on the side away from zero. With p or d spin, much of r²SCAN's and PBEsol's difference from HSE06 in a is this error in the core's treatment, so b and the atoms' spins compare the functionals more fairly. The field gradients weren't tested in that way. Quadrupole couplings of B, Zn, Ga, Ge and In may be somewhat off. Searching 61 defects again, with three times the random moves, found a lower state at 7 of their 183 stable charges (4%).", "definitions": "Couplings are for H = S·A·I, with the state's whole spin S, and include the sign of the isotope's magnetic moment. The isotropic part a is the contact term. The axial part b is half of the dipolar principal value of largest size, so an axial tensor has a + 2b along its axis and a − b across it. At g = 2, 28.0 MHz splits a line by 1 mT. Vzz is the electric field gradient's principal value of largest size, and η is |Vxx − Vyy|/|Vzz|. In the methods other than HSE06, b and Vzz are from the principal values whose axes lie nearest to HSE06's. An atom's spin is the net spin, in electrons, of all the space that is nearer to it than to any other atom, so a vacancy's is shared among its neighbours. The parts by angular momentum are those within its PAW sphere, which misses much of a diffuse orbital and can take in some of a neighbour's. Places are in Å from the defect's middle. They and the axes are in the Cartesian frame of the primitive cell below. A small v is a vacancy.", "structure_in_HSE06": {"in_words": "One C lies between the sites, with 3 Si at 1.77 to 1.80 Å. One Sb lies 0.32 Å from a 4-fold site of Si, with 5 Si at 2.57 to 3.29 Å. Those two atoms are 3.76 Å apart. Of the host's other atoms, these have drawn apart: Si–Si from 2.36 to 3.08 Å.", "atoms_as_element_x_y_z_spin": ["C -1.28 1.28 -0.52 0.01", "Sb 1.28 -1.28 0.52 0.04", "Si -0.99 1.00 1.20 0.38", "Si -0.13 0.14 -1.25 0.02", "Si -2.50 2.50 -1.02 0.02", "Si 2.93 -0.01 2.03 0.00", "Si 0.02 -2.93 2.03 0.00", "Si 2.88 -2.88 -0.87 0.09", "Si -4.00 1.23 -2.26 0.01", "Si -1.22 4.00 -2.26 0.01"]}, "spin_on_all_atoms_by_element": {"HSE06": {"C": 0.01, "Sb": 0.04, "Si": 0.95}, "DD-PBE0": {"C": 0.01, "Sb": 0.04, "Si": 0.95}, "r²SCAN": {"C": 0.01, "Sb": 0.03, "Si": 0.96}, "PBEsol": {"C": 0.01, "Sb": 0.04, "Si": 0.96}, "PBEsol on the mesh": {"C": 0.01, "Sb": 0.04, "Si": 0.94}}, "isotopes": {"¹²¹Sb": {"I": "5/2", "γ/2π_MHz/T": 10.255, "Q_barn": -0.543, "natural_abundance_percent": 57.21, "tests_on_radicals": {"with s-like spin": {"all_electron_a_in_HSE06_MHz": 2781, "VASP's_error_percent": {"HSE06": 3, "r²SCAN": -2, "PBEsol": 7}}, "with pure p spin": {"all_electron_a_in_HSE06_MHz": -213, "VASP's_error_percent": {"HSE06": 0, "r²SCAN": 128, "PBEsol": -37}}, "VASP's_error_in_b_in_HSE06_percent": 0}}, "¹³C": {"I": "1/2", "γ/2π_MHz/T": 10.708, "natural_abundance_percent": 1.07, "tests_on_radicals": {"with s-like spin": {"all_electron_a_in_HSE06_MHz": 288, "VASP's_error_percent": {"HSE06": 1, "r²SCAN": 9, "PBEsol": 5}}, "with pure p spin": {"all_electron_a_in_HSE06_MHz": 83.2, "VASP's_error_percent": {"HSE06": 5, "r²SCAN": 40, "PBEsol": 19}}, "VASP's_error_in_b_in_HSE06_percent": 3}}, "²⁹Si": {"I": "1/2", "γ/2π_MHz/T": -8.465, "natural_abundance_percent": 4.6832, "tests_on_radicals": {"with s-like spin": {"all_electron_a_in_HSE06_MHz": -416, "VASP's_error_percent": {"HSE06": 1, "r²SCAN": -5, "PBEsol": 2}}, "with pure p spin": {"all_electron_a_in_HSE06_MHz": -145, "VASP's_error_percent": {"HSE06": 3, "r²SCAN": -15, "PBEsol": 8}}, "VASP's_error_in_b_in_HSE06_percent": -1}}}, "about_the_shells": "No symmetry was imposed on the runs. The approximate point group has those of the crystal's operations that keep the nearby atoms within 0.07 Å (0.2 Å in a flexible network, if its bonds match), and the main spins and their couplings within 15%, in HSE06 or on a mesh if one was run. Spins and tensors are averaged over it, since the supercell and its k-point often have less symmetry than the defect. Where they split like nuclei by more than that, the group found is too low. A shell is the nuclei of one element that lie about as far from the defect's middle and whose principal values match within about 5% of the largest, by symmetry or by chance. Its values are their mean, and its place, neighbours and axis are those of one of them. Only the defect's own atoms, those with the most spin and the most strongly coupled are given, and none that lies nearly as close to the defect's image in the next cell. The values are for one frozen structure, whose spin can be gathered on fewer atoms than ESR finds. A real centre that hops or tunnels between like distortions shows their average, and one on another of the host's sites may differ.", "approximate_point_group": "Cs", "shells": [{"nucleus": "¹²¹Sb", "count": 1, "role": "the defect's own", "place_Å": "1.28 -1.28 0.52", "from_the_nearest_atom_with_the_most_spin_Å": 3.29, "neighbours": "4 Si at 2.57 to 2.67 Å", "spin_on_each_atom": {"HSE06": 0.038, "DD-PBE0": 0.039, "r²SCAN": 0.029, "PBEsol": 0.036, "PBEsol on the mesh": 0.044}, "spin_in_its_sphere_in_HSE06": {"s": 0.011, "p": -0.012, "d": 0.013}, "isotropic_a_MHz": {"HSE06": 539, "DD-PBE0": 523, "r²SCAN": 539, "PBEsol": 466, "PBEsol on the mesh": 487}, "axial_b_MHz": {"HSE06": -27.4, "DD-PBE0": -19.8, "r²SCAN": -31.3, "PBEsol": -10.8, "PBEsol on the mesh": -12.1}, "principal_values_in_HSE06_MHz": [577, 555, 484], "axis_of_b_in_HSE06": "0.67 -0.67 -0.31", "quadrupole_coupling_eQVzz/h_MHz": {"HSE06": -96.6, "DD-PBE0": -89.4, "r²SCAN": -87.3, "PBEsol": -86.8, "PBEsol on the mesh": -81.6}, "η_in_HSE06": 0.58}, {"nucleus": "¹³C", "count": 1, "role": "the defect's own", "caution": "Some of these results are doubtful; see the notes after them.", "place_Å": "-1.28 1.28 -0.52", "from_the_nearest_atom_with_the_most_spin_Å": 1.77, "neighbours": "3 Si at 1.77 to 1.80 Å", "spin_on_each_atom": {"HSE06": 0.012, "DD-PBE0": 0.011, "r²SCAN": 0.014, "PBEsol": 0.008, "PBEsol on the mesh": 0.015}, "spin_in_its_sphere_in_HSE06": {"p": 0.004}, "isotropic_a_MHz": {"HSE06": 1.78, "DD-PBE0": 1.5, "r²SCAN": 7.07, "PBEsol": 0.36, "PBEsol on the mesh": 1.83}, "core's_part_of_a_in_HSE06_MHz": -0.83, "axial_b_MHz": {"HSE06": 1.74, "DD-PBE0": 1.47, "r²SCAN": 1.58, "PBEsol": 0.95, "PBEsol on the mesh": 1.62}, "principal_values_in_HSE06_MHz": [5.26, 0.46, -0.38], "axis_of_b_in_HSE06": "0.70 -0.70 0.10", "notes_on_the_results": {"caution": ["Between the one k-point and the mesh, PBEsol differs by over a third in this shell's largest hyperfine coupling, so every method is rough there."]}}, {"nucleus": "²⁹Si", "count": 1, "role": "the one with the most spin in HSE06", "place_Å": "-0.99 1.00 1.20", "neighbours": "1 C at 1.77 Å and 2 Si at 2.29 Å", "spin_on_each_atom": {"HSE06": 0.384, "DD-PBE0": 0.339, "r²SCAN": 0.373, "PBEsol": 0.263, "PBEsol on the mesh": 0.306}, "spin_in_its_sphere_in_HSE06": {"s": 0.016, "p": 0.127, "d": 0.002}, "isotropic_a_MHz": {"HSE06": -124, "DD-PBE0": -101, "r²SCAN": -149, "PBEsol": -80.3, "PBEsol on the mesh": -100}, "axial_b_MHz": {"HSE06": -41.9, "DD-PBE0": -37.7, "r²SCAN": -41.5, "PBEsol": -29.6, "PBEsol on the mesh": -34.0}, "principal_values_in_HSE06_MHz": [-208, -82.8, -82.4], "axis_of_b_in_HSE06": "0.71 -0.71 -0.05"}, {"nucleus": "²⁹Si", "count": 1, "place_Å": "2.88 -2.88 -0.87", "from_the_nearest_atom_with_the_most_spin_Å": 5.86, "neighbours": "3 Si at 2.35 to 2.37 Å and 1 Sb at 2.66 Å", "spin_on_each_atom": {"HSE06": 0.095, "DD-PBE0": 0.09, "r²SCAN": 0.1, "PBEsol": 0.08, "PBEsol on the mesh": 0.086}, "spin_in_its_sphere_in_HSE06": {"s": 0.011, "p": 0.034}, "isotropic_a_MHz": {"HSE06": -93.7, "DD-PBE0": -86.3, "r²SCAN": -99.8, "PBEsol": -76.0, "PBEsol on the mesh": -96.4}, "axial_b_MHz": {"HSE06": -10.8, "DD-PBE0": -10.2, "r²SCAN": -11.2, "PBEsol": -8.98, "PBEsol on the mesh": -9.38}, "principal_values_in_HSE06_MHz": [-115, -83.2, -82.7], "axis_of_b_in_HSE06": "0.58 -0.58 -0.57"}, {"nucleus": "²⁹Si", "count": 1, "place_Å": "-2.50 2.50 -1.02", "from_the_nearest_atom_with_the_most_spin_Å": 3.08, "neighbours": "1 C at 1.80 Å and 3 Si at 2.33 to 2.41 Å", "spin_on_each_atom": {"HSE06": 0.015, "DD-PBE0": 0.015, "r²SCAN": 0.017, "PBEsol": 0.015, "PBEsol on the mesh": 0.015}, "spin_in_its_sphere_in_HSE06": {"s": 0.006, "p": 0.005, "d": 0.001}, "isotropic_a_MHz": {"HSE06": -58.2, "DD-PBE0": -57.2, "r²SCAN": -59.2, "PBEsol": -54.8, "PBEsol on the mesh": -51.2}, "axial_b_MHz": {"HSE06": -1.52, "DD-PBE0": -1.41, "r²SCAN": -1.44, "PBEsol": -1.19, "PBEsol on the mesh": -1.49}, "principal_values_in_HSE06_MHz": [-61.2, -57.0, -56.2], "axis_of_b_in_HSE06": "0.51 -0.51 0.69"}, {"nucleus": "²⁹Si", "count": 1, "place_Å": "-0.13 0.14 -1.25", "from_the_nearest_atom_with_the_most_spin_Å": 2.74, "neighbours": "1 C at 1.77 Å, 2 Si at 2.31 Å and 1 Sb at 2.67 Å", "spin_on_each_atom": {"HSE06": 0.02, "DD-PBE0": 0.019, "r²SCAN": 0.017, "PBEsol": 0.017, "PBEsol on the mesh": 0.021}, "spin_in_its_sphere_in_HSE06": {"s": 0.003, "p": 0.001, "d": 0.004}, "isotropic_a_MHz": {"HSE06": -29.0, "DD-PBE0": -28.0, "r²SCAN": -28.8, "PBEsol": -26.3, "PBEsol on the mesh": -22.3}, "axial_b_MHz": {"HSE06": 0.62, "DD-PBE0": 0.54, "r²SCAN": 0.37, "PBEsol": 0.41, "PBEsol on the mesh": 0.67}, "principal_values_in_HSE06_MHz": [-30.1, -29.1, -27.8]}, {"nucleus": "²⁹Si", "count": 2, "place_Å": "-1.22 4.00 3.38", "from_the_nearest_atom_with_the_most_spin_Å": 3.71, "neighbours": "4 Si at 2.33 to 2.36 Å", "spin_on_each_atom": {"HSE06": 0.028, "DD-PBE0": 0.028, "r²SCAN": 0.028, "PBEsol": 0.027, "PBEsol on the mesh": 0.028}, "spin_in_its_sphere_in_HSE06": {"s": 0.003, "p": 0.008, "d": 0.001}, "isotropic_a_MHz": {"HSE06": -23.2, "r²SCAN": -22.8, "PBEsol": -15.2, "PBEsol on the mesh": -20.5}, "axial_b_MHz": {"HSE06": -3.01, "DD-PBE0": -2.96, "r²SCAN": -3.09, "PBEsol": -2.78, "PBEsol on the mesh": -2.77}, "principal_values_in_HSE06_MHz": [-29.3, -20.7, -19.8], "axis_of_b_in_HSE06": "0.69 -0.39 -0.60"}, {"nucleus": "²⁹Si", "count": 2, "place_Å": "0.16 5.34 4.70", "from_the_nearest_atom_with_the_most_spin_Å": 5.69, "neighbours": "4 Si at 2.34 to 2.36 Å", "spin_on_each_atom": {"HSE06": 0.011, "DD-PBE0": 0.011, "r²SCAN": 0.011, "PBEsol": 0.011, "PBEsol on the mesh": 0.012}, "spin_in_its_sphere_in_HSE06": {"s": 0.002, "p": 0.003, "d": 0.001}, "isotropic_a_MHz": {"HSE06": -13.5, "DD-PBE0": -12.6, "r²SCAN": -13.1, "PBEsol": -11.2, "PBEsol on the mesh": -11.9}, "axial_b_MHz": {"HSE06": -1.02, "DD-PBE0": -0.96, "r²SCAN": -0.99, "PBEsol": -0.84, "PBEsol on the mesh": -1.06}, "principal_values_in_HSE06_MHz": [-15.5, -12.7, -12.3], "axis_of_b_in_HSE06": "0.65 0.60 0.47"}], "agreement_between_methods": {"about": "Each is against HSE06. The overlap is 1 − Σ|s − s′|/Σ(|s| + |s′|) over all atoms, and is 1 where their spins are the same. The counts and the mean are over the shells above that have a principal value of 5 MHz or more in HSE06, and the mean is of the changes' sizes, in the principal value whose axis lies nearest to that of HSE06's largest.", "DD-PBE0": {"overlap_of_the_atoms'_spins": 0.95, "shells_with_the_same_sign_of_a": "8 of 8", "same_strongest_shell": true, "mean_change_in_the_largest_principal_value_percent": 8}, "r²SCAN": {"overlap_of_the_atoms'_spins": 0.96, "shells_with_the_same_sign_of_a": "8 of 8", "same_strongest_shell": true, "mean_change_in_the_largest_principal_value_percent": 15}, "PBEsol": {"overlap_of_the_atoms'_spins": 0.85, "shells_with_the_same_sign_of_a": "8 of 8", "same_strongest_shell": true, "mean_change_in_the_largest_principal_value_percent": 23}}, "host_crystal": {"space_group": "Fd-3m", "primitive_cell_Å": ["0.0000 2.7221 -2.7221", "-2.7221 -2.7221 0.0000", "0.0000 2.7221 2.7221"], "supercell_matrix": [[-3, -6, -3], [-3, 0, 3], [-3, 0, -3]], "nearest_image_Å": 16.3}, "run_times": ["a rough start in PBEsol or PBEsol+U, an HSE06 relaxation, and the couplings in HSE06 and then in the three other methods, and in PBEsol on a mesh, in VASP (217 atoms): 8,630 s on 32 vCPUs (AMD EPYC)."]}